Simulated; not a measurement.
{"reaction": "NbF4Br → NbF4 + Br", "what": "Loss of Br from bromotetrafluoroniobium as a radical, in the gas", "about": "Each species is calculated as one uncharged molecule in vacuum, in its lowest form found, whatever its form in a real solid, liquid or vapour. Molecules are chosen to fill series, and some have never been made.", "series": ["Loss of X from NbF4X as a radical, in the gas", "Loss of Br from NbBrZ4 as a radical, in the gas"], "method": {"program": "The DFT code, in Gaussian basis sets, with all electrons and scalar relativity (X2C).", "structures": "Shapes, conformers and spins were searched with the learned potential OrbMol-v2. The lowest few of each spin were then relaxed in PBE0-D3(BJ), which also gave the harmonic vibrations. That used x2c-TZVPPall on C and H, and the energies' basis on other atoms.", "energies": "Single points on those structures, each with a search for lower electronic states, in x2c-TZVPPall (quadruple zeta from K on) with added diffuse functions, and with no counterpoise correction. Open shells are unrestricted, and so is a singlet where that lowers it. Each species has the spin that is lowest in ωB97M-V, which is the main method. ωB97M(2) is a double hybrid. Its second-order term can fail badly for a partly filled d shell, above all in the first row.", "CCSD(T)": "On restricted Hartree–Fock orbitals, in x2c-TZVPPall, plus MP2's change on going to x2c-QZVPPall with added diffuse functions. Hf to Hg instead have cc-pwCVTZ-PP and cc-pwCVQZ-PP, with core potentials. The valence is correlated, with any shells just under it, and the rest is frozen. It isn't extrapolated to a complete basis.", "thermal_terms": "An ideal gas at 1 bar, of rigid rotors with PBE0-D3(BJ)'s unscaled harmonic vibrations. The entropy of modes under about 100 cm⁻¹ is damped by Grimme's formula. Only one conformer counts, so entropies and free energies of floppy molecules are rough. All the methods share these terms, and the spin–orbit shift.", "charges_and_bond_orders": "Intrinsic charges and spin populations come from the DFT code's own form of intrinsic atomic orbitals, and bond orders are Wiberg–Mayer indices in similar orbitals.", "spin_orbit_coupling": "Its shift is that of self-consistent two-component PBE0, in a triple-zeta basis with spin–orbit core potentials on heavy atoms. A light degenerate radical has its first-order lowering instead, and a free F, Cl or Br atom has its hydride's shift plus that lowering (an atom's from the DFT code's built-in PBE atom)."}, "check_against_measurements": "This reaction counts as unchecked, as the check had too few cases like it. On 30 measured transition metals' bond enthalpies (nearly all to F, Cl or methyl, and none of them to Zr or Hf), ωB97M-V is off by a mean of 18 kJ/mol (4.8%), and passes the marks that were set beforehand.", "check_of_the_search": "Of 139 random reactions that were searched again, with 2.5 times the effort and other random starts, 0 of 263 species and 2 of 32 saddles came out over 4 kJ/mol lower. The largest fall in a barrier was 41 kJ/mol (13%). The reaction enthalpies moved by a mean of 0.1 kJ/mol (0.04%). That leaves out 1 whose repeat hadn't ended.", "products_less_reactants": {"enthalpy_at_298_K_kJ_per_mol": {"ωB97M-V": 267.7, "PBE0-D3(BJ)": 284.1, "r²SCAN-D4": 311.1, "ωB97M(2)": 287.6, "CCSD(T)": 283.0}, "agreement": "The 5 values agree on its sign. They span 43 kJ/mol, or 16% of ωB97M-V's.", "its_parts_kJ_per_mol": {"ωB97M-V electronic energy": 285.7, "spin–orbit shift": -15.5, "PBE0-D3(BJ) zero-point energy": -4.7, "heating to 298 K": 2.2}, "PBE0-D3(BJ)_entropy_at_298_K_J_per_mol_K": 136, "ωB97M-V_Gibbs_energy_at_1_bar_kJ_per_mol": {"298 K": 227, "500 K": 199, "700 K": 170}, "D3(BJ)_dispersion's_part_of_PBE0's_value_kJ_per_mol": 6.5}, "the_broken_bond_in_PBE0-D3(BJ)": {"ligand": "Br", "distances_Å": {"Nb–Br": 2.404}, "bond_order": 1.11, "relaxed_force_constant_N_per_m": 219, "ligand's_intrinsic_charge_e": -0.23, "ligand's_Bader_charge_e": -0.43, "electronic_energy_to_part_the_unrelaxed_fragments_kJ_per_mol": 388, "their_relaxation_afterwards_kJ_per_mol": {"the rest": -86, "the ligand": 0}}, "ceilings_on_the_rate": {"method": "A rough ceiling, as no path was searched: the equilibrium constant, times the rate at which the two products would rejoin if every collision of hard spheres 5 Å across did so, and at most kT/h. A barrier to rejoining, a change of spin or the need to line up makes the real rate lower, perhaps by powers of ten. It's the forward rate alone, in the high-pressure limit, so a small molecule at a reactor's pressure can be far slower, and a surface far faster. The rates aren't checked against measurements, and an error of 10 kJ/mol changes one 8-fold at 300 °C. The methods share their entropies, whose error can be tenfold too, and isn't in the spread.", "200 °C": {"log10_of_the_rate_per_s": {"ωB97M-V": -12.6, "PBE0-D3(BJ)": -14.4, "r²SCAN-D4": -17.4, "ωB97M(2)": -14.8, "CCSD(T)": -14.3}, "spread_across_methods_in_powers_of_ten": 4.8, "in_ωB97M-V": {"set_by": "the products' parting", "ΔH_kJ_per_mol": 267, "log10_of_the_prefactor_of_exp(−ΔH/RT)_per_s": 16.9}}, "300 °C": {"log10_of_the_rate_per_s": {"ωB97M-V": -7.5, "PBE0-D3(BJ)": -9.0, "r²SCAN-D4": -11.4, "ωB97M(2)": -9.3, "CCSD(T)": -8.9}, "spread_across_methods_in_powers_of_ten": 4.0, "in_ωB97M-V": {"set_by": "the products' parting", "ΔH_kJ_per_mol": 267, "log10_of_the_prefactor_of_exp(−ΔH/RT)_per_s": 16.9}}, "400 °C": {"log10_of_the_rate_per_s": {"ωB97M-V": -3.9, "PBE0-D3(BJ)": -5.1, "r²SCAN-D4": -7.2, "ωB97M(2)": -5.4, "CCSD(T)": -5.0}, "spread_across_methods_in_powers_of_ten": 3.4, "in_ωB97M-V": {"set_by": "the products' parting", "ΔH_kJ_per_mol": 267, "log10_of_the_prefactor_of_exp(−ΔH/RT)_per_s": 16.8}}}, "species": [{"species": "NbF4Br", "name": "bromotetrafluoroniobium", "formula": "BrF4Nb", "spin": "singlet", "starts_relaxed": {"by the learned potential": 16, "by DFT, until clearly higher": 4}, "in_PBE0-D3(BJ)": {"bonds_to_the_centre": [{"ligand": "F", "count": 2, "distances_Å": {"Nb–F": 1.834}, "bond_order": 0.87, "relaxed_force_constant_N_per_m": 429, "ligand's_intrinsic_charge_e": -0.42}, {"ligand": "F", "count": 2, "distances_Å": {"Nb–F": 1.861}, "bond_order": 0.82, "relaxed_force_constant_N_per_m": 415, "ligand's_intrinsic_charge_e": -0.45}, {"ligand": "Br", "count": 1, "distances_Å": {"Nb–Br": 2.404}, "bond_order": 1.11, "relaxed_force_constant_N_per_m": 219, "ligand's_intrinsic_charge_e": -0.23}], "angles_degrees": {"Br–Nb–F": [96, 115], "F–Nb–F": [87, 129, 167]}, "centre's_charge_e": {"intrinsic": 1.97, "Bader": 2.93}, "dipole_moment_D": 1.24, "highest_filled_level_eV": -9.79, "orbital_gap_eV": 6.17, "zero_point_energy_kJ_per_mol": 26.3, "entropy_at_298_K_J_per_mol_K": 375, "strongest_harmonic_infrared_bands_[cm⁻¹,km/mol]": [[196, 23], [269, 14], [338, 68], [699, 318], [728, 344]], "atoms_Å": "Nb 0.000 0.000 0.000; F -1.048 -1.459 0.369; F -1.292 1.031 0.854; F 0.985 -1.106 -1.126; F -0.112 1.179 -1.401; Br 1.768 0.427 1.571"}}, {"species": "NbF4", "name": "niobium tetrafluoride", "formula": "F4Nb", "spin": "doublet", "⟨S²⟩_in_ωB97M-V": 0.751, "starts_relaxed": {"by the learned potential": 16, "by DFT, until clearly higher": 6}, "in_PBE0-D3(BJ)": {"bonds_to_the_centre": [{"ligand": "F", "count": 4, "distances_Å": {"Nb–F": 1.856}, "bond_order": 0.85, "relaxed_force_constant_N_per_m": 442, "ligand's_intrinsic_charge_e": -0.47}], "angles_degrees": {"F–Nb–F": [100, 130]}, "centre's_charge_e": {"intrinsic": 1.89, "Bader": 2.62}, "centre's_intrinsic_spin_population": 0.93, "dipole_moment_D": 0.0, "highest_filled_level_eV": -6.53, "orbital_gap_eV": 3.97, "zero_point_energy_kJ_per_mol": 21.6, "entropy_at_298_K_J_per_mol_K": 336, "strongest_harmonic_infrared_bands_[cm⁻¹,km/mol]": [[164, 59], [657, 118], [711, 485]], "atoms_Å": "Nb 0.000 0.000 0.000; F 0.040 1.350 -1.274; F -0.853 -0.076 1.647; F 1.773 0.017 0.551; F -0.960 -1.292 -0.924"}}, {"species": "Br", "name": "bromine atom", "formula": "Br", "smiles": "[Br]", "spin": "doublet", "⟨S²⟩_in_ωB97M-V": 0.752}], "run_times": ["search over shapes, conformers and spins, with the learned potential OrbMol-v2, 2 runs (5 to 6 atoms): 16 to 18 s each on 4 vCPUs (AMD EPYC).", "PBE0-D3(BJ) relaxations and vibrations, in the DFT code, 3 runs (1 to 6 atoms): 7 to 573 s each on 4 vCPUs (AMD EPYC, Intel Xeon).", "single points in four functionals, with PBE0's charges and bond orders, in the DFT code, 3 runs (1 to 6 atoms): 12 to 79 s each on 4 vCPUs (AMD EPYC, Intel Xeon).", "PBE0 single points without and with spin–orbit coupling, in the DFT code, 3 runs (2 to 6 atoms): 3 to 21 s each on 4 vCPUs (AMD EPYC).", "CCSD(T) in a triple-zeta basis, and MP2 in a quadruple-zeta one, in the DFT code (6 atoms): 69 s on 16 vCPUs (AMD EPYC).", "CCSD(T) in a triple-zeta basis, and MP2 in a quadruple-zeta one, in the DFT code (5 atoms): 115 s on 8 vCPUs (AMD EPYC).", "CCSD(T) in a triple-zeta basis, and MP2 in a quadruple-zeta one, in the DFT code (1 atoms): 4 s on 4 vCPUs (AMD EPYC).", "PBE0-D3(BJ) single points of the two unrelaxed fragments, in the DFT code (5 atoms): 13 s on 4 vCPUs (AMD EPYC)."]}